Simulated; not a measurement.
{"formula": "LiI", "space_group": "Fm-3m", "property": "the optical frequencies, with the atoms that move in each", "method": {"name": "lattice dynamics at Γ, starting from the crystal as relaxed in vdW-DF2", "program": "VASP 6.6.1", "run_in": "vdW-DF2", "as_run": ["VASP calculated the vibrations at Γ from displacements in vdW-DF2, for the relaxed crystal."], "in_general": "The harmonic frequencies at the zone centre of the primitive cell are calculated in the ground state's own method and magnetic order, for a metal or an insulator. They leave out the longitudinal shift, anharmonicity and the rest of the zone, so they can't show that a crystal is stable. Against 15 or more crystals' measurements, r²SCAN's and HSE06's highest frequency was typically 2 or 3% off, more if soft. Our DFT code gives the force constants, or VASP the forces on displaced atoms, from which our own scripts take them. The scripts impose the crystal's symmetry and the acoustic sum rule, and find the modes."}, "notes": ["VASP calculated the vibrations at Γ from displacements in vdW-DF2, for the relaxed crystal."], "structure": {"cell": {"a": 6.158}, "sites": [["Li", "4a", 0, 0, 0], ["I", "4b", 0.5, 0.5, 0.5]], "relaxed_in": "vdW-DF2", "starting_structure": "a measured one from the Crystallography Open Database"}, "values": {"lowest_optical_vibration_at_Γ_in_cm⁻¹": 66, "highest_vibration_at_Γ_without_the_longitudinal_shift_in_cm⁻¹": 66}, "notes_on_the_results": {"notes": ["Optical vibrations at Γ in cm⁻¹: 66 (×3). Its kinetic energy is 95% Li. In a polar crystal these are the transverse frequencies.", "Each element's frequency in cm⁻¹, if one of its atoms moved in every primitive cell, all in step, with the other atoms held, as a root mean square over sites and directions: Li 64 and I 15. The root mean square of all the frequencies at Γ, with the three acoustic ones as zero, is 46 cm⁻¹."]}, "run_times": {"this_calculation": ["VASP, vdW-DF2 forces in one displaced cell for Γ phonons, 2 runs (2 atoms, 6×6×6 k-mesh): 13 to 15 s each on 16 vCPUs (AMD EPYC)."]}}